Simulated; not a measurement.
{"formula": "SrP2", "space_group": "P2_1/c", "property": "point defect", "of": {"defect": "interstitial H"}, "method": {"name": "r²SCAN supercell at one k-point, searched from several starting structures in PBEsol, corrected for its size, and set against HSE06's band edges", "program": "VASP 6.6.1, with our DFT code for the band edges and the permittivity, and pydefect 0.10.1 for the correction", "known_error": "Hydrogen's levels were 0.07 eV from measured ones on average in eight semiconductors; formation energies were 0.5 eV off for Schottky and Frenkel pairs, nearly all in halides, and a like calculation of neutral oxygen vacancies was 0.8 eV off."}, "notes": ["Charges from +1 to −1 were calculated, in a supercell of 54 atoms whose images lie 9.9 Å apart. There, at one mean-value k-point, away from Γ, VASP relaxed twelve defect structures with PBEsol, and then, with r²SCAN, the best at each charge that the defect held. A relaxation stops, often at its first step in the second functional, once it is predicted to gain under 4 meV more in the first or 8 meV in the second, and that gain is counted. One that runs out of steps may have up to 50 meV left. The size correction (after Kumagai and Oba) uses a static permittivity of 13.2 to 17.2 by axis.", "H₂ is taken as no richer than at 1000 K and 1 bar, and all else is at 0 K.", "Only its likeliest places were calculated, so a lower one may have been missed. Only the nearest neighbours are listed, so longer bonds may be left out."], "structure": {"cell": {"a": 6.152, "b": 11.947, "c": 7.499, "beta": 126.8}, "sites": [["Sr", "2a", 0, 0, 0], ["Sr", "4e", 0.2907, 0.1667, 0.6869], ["P", "4e", 0.1609, 0.6932, 0.3326], ["P", "4e", 0.2912, 0.6319, 0.9345], ["P", "4e", 0.4309, 0.6017, 0.2831]], "relaxed_in": "r²SCAN", "starting_structure": "a calculated one from the Materials Project"}, "values": {"host_band_gap_eV": 1.45, "stable_charges": [1, -1], "transition_levels": [{"charges": "+1/-1", "above_valence_band_eV": 0.91, "below_conduction_band_eV": 0.54}], "formation_energy_with_fermi_level_at_valence_band_top_eV": {"+1": 0.66, "0": 1.83, "-1": 2.49}, "formation_energy_with_fermi_level_in_mid_gap_eV": 1.38, "growth_for_these_energies": {"favours_the_defect": "most", "chemical_potentials_from_elements_at_0_K_eV": {"H": -0.71}, "in_equilibrium_with": ["H₂ gas at 1000 K and 1 bar"]}, "capture_of_a_carrier": {"charge_before": 0, "captures": "electron", "zero_phonon_line_eV": 0.8, "relaxation_energy_eV": 0.91, "mean_phonon_energy_meV": null, "huang_rhys_factor": null, "classical_barrier_to_nonradiative_capture_eV": null, "emission_peak_if_radiative_eV": null, "emission_width_at_300_K_eV": null}}, "ground_state": {"method": "r²SCAN", "program": "our DFT code", "energy_above_hull_meV_per_atom": 0, "magnetic_order": "none"}, "notes_on_the_results": {"notes": ["Aligned by the mean electrostatic potential, HSE06's valence-band top lies 0.29 eV below r²SCAN's, and its conduction-band bottom 0.11 eV above r²SCAN's, whose gap is 1.05 eV with the supercell's settings. Unless it is said below, a deep level stays put while those edges move, so its depth changes by that edge's shift.", "The level (+1/−1) takes more than one electron at once (negative U), and there the charge 0 lies 0.26 eV higher.", "At a charge of +1, it has 1 P at 1.45 Å. At a charge of −1, it has 3 Sr at 2.38 to 2.42 Å and 3 P at 2.44 to 2.74 Å.", "At a charge of 0 the defect can capture an electron from the conduction-band bottom, which frees 0.80 eV. The atoms then rearrange, by 8.9 amu^½ Å in mass-weighted distance, and give 0.91 eV to phonons, which is more than that, so it gives off no light. Of that relaxation, 0.07 eV is the correction for the cell's size, mostly for the ions' polarisation beyond it. The motion and its forces are only those within the cell. An atom moves by 1.5 Å or more, so that distance is too long if a like site lies nearer. By the forces that set off that motion, the phonons' mean energy is 32 meV, and so the Huang–Rhys factor is 28. The two states' parabolas cross 0.00 eV up, which is the classical barrier to capture without light. Any error in HSE06's gap passes into these energies. This capture is at the level (0/−1), 0.65 eV above the valence-band top and 0.80 eV below the conduction-band bottom. That isn't among the levels above, since the state at a charge of 0 misses being stable by 0.26 eV where it comes nearest. In that state, with one unpaired electron, it has 1 P at 1.62 Å. One pair of parabolas doesn't describe so long a move, so the phonons' energy, the Huang–Rhys factor and the barrier can't be trusted. In our tests in GaN, this method's emission peaks were 0.15 to 0.9 eV too low.", "The remaining notes are on the crystal's structure and ground state.", "At its size, the gap in r²SCAN is typically 20 to 40% too narrow, by our tests, and can be under half the real one."]}, "run_times": {"this_property": ["Our DFT code, r²SCAN single point (18 atoms, 20 k-points): 11 s on 4 vCPUs (AMD EPYC).", "Our DFT code, HSE06 single point with band energies (18 atoms, 40 k-points, bands at 5 k-points): 1.8 min on 32 vCPUs (AMD EPYC).", "Our DFT code, r²SCAN single point with band energies (18 atoms, 48 k-points, bands at 4 k-points): 16 s on 4 vCPUs (AMD EPYC).", "Our DFT code, r²SCAN DFPT Γ-point phonons, permittivity and Born charges with their ground state (18 atoms, 60 k-points, further k-points of its own for the field's response): 1.9 min on 16 vCPUs (AMD EPYC).", "pydefect, finite-size charge corrections, 20 runs: 2 to 5 s each on 4 vCPUs, summing to 52 s.", "Its runs, timed or not, include those on the perfect crystal, and any on an element, but not those behind its hull of competing phases."]}}